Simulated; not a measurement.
{"formula": "C10H6Br2Cl2CuF2N2", "space_group": "P2_1/c", "property": "effective masses", "method": {"name": "r²SCAN+rVV10 without spin–orbit coupling or phonons, as the bare bands' conductivity masses, averaged over each edge's carriers at 300 K", "program": "The DFT code and BoltzTraP2 26.3.1"}, "notes": ["A carrier's mass is the harmonic mean over directions.", "The distance to the next band is the least at one k-point, among the states within 0.1 eV of the edge.", "A density-of-states mass is that of one band with both spins which would hold as many carriers.", "The moments are held in their order, which a real crystal may have lost at 300 K. Another order, even of nearly the same energy, can halve or double a heavy mass.", "Values are capped at 50 mₑ. A heavier mass is only rough, and the interpolation's noise can make it far too light.", "Coordinates of k are in the reciprocal axes of the conventional cell.", "The remaining notes are on the crystal's structure and ground state.", "r²SCAN binds monovalent Cu in halides too weakly against divalent Cu and the metal, by 0.3 to 0.5 eV for each Cu atom in our tests against measurement. So it makes the real CuCl, CuBr and CuI unstable, and halides with less Cu too stable.", "Without a U, the gap in r²SCAN+rVV10 of a compound with moments on an open d shell can be several times too narrow.", "r²SCAN+rVV10 can choose the wrong magnetic order, or give one to a crystal that really has none."], "caution": "Some of these results are doubtful; see the notes after them.", "values": {"electron_mass_mₑ": "over 50", "electron_masses_by_direction_mₑ": {"at 14° from the normal to the ab plane": "over 50", "along b": "over 50", "at 14° from a": "over 50"}, "electron_density_of_states_mass_mₑ": 17, "effective_density_of_conduction_states_at_300_K_per_cm3": 1.8e+21, "conduction_bottom_at": "near k = (0.1, 0.02, 0.18)", "distance_to_the_next_conduction_band_of_its_spin_eV": 0.0, "distance_to_the_conduction_bottom_of_the_other_spin_eV": 1.12, "hole_mass_mₑ": "over 50", "hole_masses_by_direction_mₑ": {"at 9° from [101]": 30, "along b": "over 50", "at 20° from [10−1]": "over 50"}, "hole_density_of_states_mass_mₑ": 9.2, "effective_density_of_valence_states_at_300_K_per_cm3": 7e+20, "valence_top_at": "Γ", "distance_to_the_next_valence_band_of_its_spin_eV": 0.0, "distance_to_the_valence_top_of_the_other_spin_eV": 0.66}, "structure": {"cell": {"a": 5.886, "b": 11.82, "c": 9.817, "beta": 104.26}, "sites": [["Cu", "2a", 0, 0, 0], ["C", "4e", -0.0021, 0.2285, 0.0956], ["C", "4e", 0.0502, 0.1573, 0.6141], ["C", "4e", 0.2205, 0.1132, 0.5533], ["C", "4e", 0.2617, 0.2014, 0.9597], ["C", "4e", 0.3269, 0.1863, 0.4781], ["N", "4e", 0.0962, 0.1606, 0.0184], ["H", "4e", 0.0395, 0.6055, 0.8242], ["H", "4e", 0.274, 0.0255, 0.5664], ["H", "4e", 0.3477, 0.1436, 0.9025], ["Br", "4e", 0.2153, 0.6586, 0.3151], ["Cl", "4e", 0.3129, 0.5413, 0.6797], ["F", "4e", 0.5015, 0.15, 0.4243]], "relaxed_in": "r²SCAN+rVV10", "starting_structure": "a measured one from the Crystallography Open Database"}, "ground_state": {"method": "r²SCAN+rVV10", "program": "dft", "energy_above_hull_meV_per_atom": 288, "magnetic_order": "ferromagnetic", "kind_of_order_is_decided_in_this_method": false}, "notes_on_the_results": {"notes": ["Electrons, whose edge lies at a point near k = (0.1, 0.02, 0.18): 130 mₑ at 14° from the normal to the ab plane, 210 along b and 560 at 14° from a, with a harmonic mean of 210. Their density-of-states mass, that of one band with both spins which would hold as many carriers as all their valleys do, is 17.4 mₑ. At the edge's own wavevector, the next band of its spin lies 0.02 eV higher. Among the states within 0.1 eV of the edge, that vertical distance falls to zero. The other spin's edge lies about 1.12 eV higher.", "Holes, whose edge lies at Γ: 30.0 mₑ at 9° from [101], 76 along b and 87 at 20° from [10−1], with a harmonic mean of 52. Their density-of-states mass, that of one band with both spins which would hold as many carriers as all their valleys do, is 9.16 mₑ. At the edge's own wavevector, the next band of its spin lies 0.04 eV lower. Among the states within 0.1 eV of the edge, that vertical distance falls to zero. The other spin's edge lies about 0.66 eV lower.", "The gap of these bands, 1.47 eV, is well under HSE06's, 3.30, but HSE06 can overstate the gaps of such compounds, so either may be the nearer.", "The remaining notes are on the crystal's structure and ground state.", "Its cell's c ends 6% shorter than in the measured structure from which it began. The calculation leaves out thermal and zero-point expansion.", "The magnetic order is undecided, since the lowest states are too close to rank with confidence."], "on_the_method": {"known_error": "We have no test on magnets or on crystals of molecules or on bands as narrow as its electrons' and holes', whose masses depend strongly on the functional, and whose real carriers often hop as small polarons."}}, "run_times": {"this_property": ["r²SCAN+rVV10 single point with band energies, 5 runs (50 atoms, 96 k-points, spin-polarised): from 75 s (bands at 1 k-point) to 8.5 min (bands at 320 k-points) on 16 vCPUs (Intel Xeon), summing to 19 min.", "BoltzTraP2, band interpolation and Boltzmann transport (50 atoms, 4 bands, 30 irreducible k-points): 4 s on 4 vCPUs (AMD EPYC).", "Together these used 5.0 vCPU-hours."]}}